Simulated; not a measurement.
{"formula": "Zr3Au2Al7", "space_group": "R-3m", "property": "optical response and colour of a metal", "method": {"name": "r²SCAN", "program": "dft", "known_error": "In our tests on 21 metals, its reflectance near 633 nm missed the measured one by 4 percentage points in the median, but by 19 to 28 in copper, TiN and AuAl₂, and in an earlier test by 38 in VN."}, "notes": ["The spectrum is that of independent particles, without local fields or spin–orbit coupling. The free electrons' damping isn't calculated, but taken as 0.1 eV. The transitions between bands are smeared by 0.1 eV, and their lifetimes, which would smooth peaks and dips, are left out.", "A reflectance is a flat surface's at normal incidence, and the colour is that of its mirror reflection in daylight. They and ε are means over polarisations. The film is free-standing and has that mean ε, and the sunlight is AM1.5G. The sphere is far smaller than the wavelength, and a value for a range is a mean over photon energy.", "The lowest plasmon is taken as the first energy at which ε₁ rises through zero with an ε₂ under 2, or under 5 if that zero is sharp. The strongest peak of energy loss can lie far higher. Over 8 eV ε₁ often grazes zero, so the plasmon can be many eV wide, and another zero could have counted. Its energy hasn't been tested against measurement."], "structure": {"cell": {"a": 5.351, "c": 25.277}, "sites": [["Zr", "3a", 0, 0, 0], ["Zr", "6c", 0, 0, 0.1429], ["Au", "6c", 0, 0, 0.3345], ["Al", "3b", 0, 0, 0.5], ["Al", "18h", 0.1634, 0.8366, 0.2484]], "relaxed_in": "r²SCAN", "starting_structure": "a calculated one from the Alexandria database"}, "values": {"unscreened_plasma_energy_of_free_electrons_eV": 3.24, "least_unscreened_plasma_energy_over_polarisations_eV": 2.81, "polarisation_of_plasmon_and_onset": "across c", "lowest_plasmon_eV": 16.13, "interband_onset_eV": null, "reflectance_percent": {"450 nm": 56, "550 nm": 56, "633 nm": 57, "650 nm": 56}, "permittivity_at_633_nm": {"ε1": 3.2, "ε2": 27}, "interband_ε2": {"0.5 eV": 61, "0.75 eV": 47, "1 eV": 39, "1.25 eV": 37, "1.5 eV": 30, "2 eV": 27, "3 eV": 17, "5 eV": 11}, "colour_CIELAB": {"L*": 80, "a*": 1, "b*": 1, "C*": 1}, "sunlight_absorbed_by_an_opaque_piece_percent": 41, "daylight_through_a_10_nm_film_percent": 18, "width_of_hyperbolic_range_eV": 0.0, "absorption_of_a_small_sphere_in_water_um2_per_um3": {"400 to 700 nm": 12, "700 to 1350 nm": 4.2}, "mean_interband_ε2_from_800_to_2500_nm": 42}, "ground_state": {"method": "r²SCAN", "program": "dft", "energy_above_hull_meV_per_atom": 81, "magnetic_order": "none"}, "notes_on_the_results": {"notes": ["The free electrons' plasma energy is 3.24 eV (3.4 across c and 2.8 along c). The plasmon is given for light polarised across c, where the crystal conducts best. That polarisation's ε₁ first rises through zero at 0.69 eV, but with an ε₂ of 46 that is too damped to count as a plasmon. The lowest zero that is sharp, or has little loss, is the plasmon at 16.13 eV.", "For light polarised across c, the ε₂ of the transitions between bands is already over 1 at 0.3 eV, the lowest energy that is looked at, so no onset is given. A clear window, in which it stays under 1 just above the plasmon, is looked for only where the plasmon lies under 5 eV.", "The absorption of a small sphere of it in water has no strong, clear peak between 0.5 and 5 eV, but rises to 47 μm² per μm³ by 5 eV. The sphere's plasmon needs ε₁ near −3.5 and a small ε₂.", "From 2.15 eV to 2.68 eV, ε₁ is negative for one polarisation and positive for another, and that is the widest of several such stretches. But to count as hyperbolic it has to be larger in size than ε₂ in both, and no such range is 0.05 eV wide. Within that stretch it comes nearest at 2.28 eV, where ε is −1.2 + 22i across c and 1.3 + 23i along c."]}, "run_times": {"this_property": ["r²SCAN single point with independent-particle optics (12 atoms, 320 k-points, 125 bands, k·p interpolation between the k-points): 1.8 min on 4 vCPUs (Intel Xeon)."]}}